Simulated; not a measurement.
{"formula": "CsKTiS3", "space_group": "C2/c", "property": "Bader charges", "method": {"name": "r²SCAN+rVV10, with Bader's analysis of the density", "program": "our DFT code", "known_error": "In our tests on over 100 crystals, our DFT code's and VASP's mean charges of an element differed by 0.01 e in the median, and by about 0.3 e at most, in perchlorates, where our DFT code's match a calculation with all the electrons."}, "notes": ["A Bader charge is not an oxidation state: in a salt it's usually smaller, and in an alloy it also counts how the atoms share the space.", "Our own script averages the atoms' charges, and gives any maximum of the density on a bond between two like atoms of a non-metal or metalloid to those atoms.", "The remaining notes are on the crystal's structure and ground state.", "The gap in r²SCAN+rVV10 is typically 20 to 30% too narrow, by our tests."], "structure": {"cell": {"a": 7.304, "b": 14.487, "c": 6.673, "beta": 103.26}, "sites": [["Cs", "4e", 0, 0.2567, 0.25], ["K", "4e", 0, 0.5919, 0.25], ["Ti", "4e", 0, 0.9554, 0.25], ["S", "4e", 0, 0.8013, 0.25], ["S", "8f", 0.2096, 0.0392, 0.5012]], "relaxed_in": "r²SCAN+rVV10", "starting_structure": "a calculated one from the Alexandria database"}, "values": {"mean_charges_e": {"Cs": 0.81, "K": 0.81, "Ti": 1.85, "S": -1.16}, "mean_basin_volumes_Å3": {"Cs": 38.3, "K": 21.2, "Ti": 9.7, "S": 34.2}}, "ground_state": {"method": "r²SCAN+rVV10", "program": "our DFT code", "energy_above_hull_meV_per_atom": 32, "magnetic_order": "none"}, "run_times": {"this_property": ["Our DFT code, r²SCAN+rVV10 single point with Bader charges (12 atoms, 120 k-points): 23 s on 16 vCPUs (Intel Xeon)."]}}